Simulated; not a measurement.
{"formula": "NH6AsO4", "space_group": "I-42d", "property": "relaxed structure and ground state", "method": {"name": "BEEF-vdW", "program": "VASP 6.6.1", "in_general": "The crystal is relaxed with density functional theory in VASP, a plane-wave PAW code, using BEEF-vdW, a nonlocal van der Waals functional that was trained on molecules, solids and surfaces, with spin. DFT starts from a learned potential's guess (PET-MAD or PET-OMat) where that lies near the starting structure, and from the starting structure too where the guess goes far. A few collinear magnetic orders are tried wherever a moment survives, and the relaxation keeps the starting symmetry unless such an order lowers it. All this is at 0 K, for perfectly ordered crystals, without zero-point energy, spin–orbit coupling or a Hubbard U. VASP gives the energies, forces and stresses, and our own optimiser moves the atoms and the cell, with the stress corrected for the finite cutoff.", "caveats": ["In the real crystal, the H of each of the shortest hydrogen bonds lies in one of two places at random. Here it lies midway between them."]}, "values": {"volume_Å3_per_atom": 9.96, "density_g_per_cm3": 2.21, "formation_energy_eV_per_atom": -0.807, "band_gap_eV": 4.26, "least_direct_gap_eV": 4.32, "magnetic_order": "none"}, "structure": {"cell": {"a": 7.666, "c": 8.135}, "sites": [["N", "4a", 0, 0, 0], ["H", "8d", 0.3477, 0.25, 0.125], ["H", "16e", 0.0196, 0.609, 0.3216], ["As", "4b", 0, 0, 0.5], ["O", "16e", 0.0924, 0.6596, 0.8683]], "relaxed_in": "BEEF-vdW", "starting_structure": "a calculated one from the Materials Project", "before_relaxation": {"space_group": "I-42d", "cell": {"a": 7.633, "c": 8.01}, "sites": [["N", "4a", 0, 0, 0], ["H", "8d", 0.3428, 0.25, 0.125], ["H", "16e", 0.0155, 0.6114, 0.323], ["As", "4b", 0, 0, 0.5], ["O", "16e", 0.0913, 0.6644, 0.8693]]}}, "notes_on_the_results": {"notes": ["Relaxed NH₆AsO₄: space group I-42d, 24 atoms in the primitive cell, 9.96 Å³ per atom, 2.21 g/cm³", "Neighbours: N has 4 H at 1.03 Å. H1 has 2 O at 1.21 Å (175° apart). H2 has 1 N at 1.03 Å, and faces 1 O at 1.92 Å (N–H···O 159°). As has 4 O at 1.71 Å [AsO₄ tetrahedron]. O has 1 H at 1.21 Å and 1 As at 1.71 Å.", "Formation energy: −0.807 eV per atom, from N₂ molecules, H₂ molecules, grey As (space group R-3m) and O₂ molecules.", "Magnetism: no moments survive from a start with parallel spins.", "Band gap (BEEF-vdW): 4.26 eV, indirect, from a point near k = (0.4, 0.4, 0) to Γ. The least direct gap is 4.32 eV, at Γ. Here k is in the reciprocal axes of the conventional cell."]}, "run_times": {"this_calculation": ["VASP, BEEF-vdW single point (24 atoms, 3×3×3 k-mesh, spin-polarised, light settings): 32 s on 32 vCPUs (AMD EPYC).", "The learned potential PET-OMat, finite-difference Hessian to precondition DFT's relaxation, 2 runs (24 atoms): 9 to 17 s each on 4 vCPUs (Intel Xeon).", "VASP, BEEF-vdW relaxation, 2 runs (24 atoms): 50 s (3×3×3 k-mesh, 4 steps) and 1.7 min (5×5×5 k-mesh, 3 steps) on 32 vCPUs.", "VASP, BEEF-vdW single point with band energies (24 atoms, 45 k-points, bands at 60 k-points): 45 s on 32 vCPUs (AMD EPYC).", "Together these used 2.1 vCPU-hours."]}}